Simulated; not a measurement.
{"formula": "Li2CaTa2O7", "space_group": "I4/mmm", "property": "Bader charges", "method": {"name": "r²SCAN, with Bader's analysis of the density", "program": "our DFT code", "known_error": "In our tests on over 100 crystals, our DFT code's and VASP's mean charges of an element differed by 0.01 e in the median, and by about 0.3 e at most, in perchlorates, where our DFT code's match a calculation with all the electrons."}, "notes": ["Sites are numbered by element in the order of the structure's list, and are given only where an element's atoms differ by 0.05 e or more.", "A Bader charge is not an oxidation state: in a salt it's usually smaller, and in an alloy it also counts how the atoms share the space.", "Our own script averages the atoms' charges, and gives any maximum of the density on a bond between two like atoms of a non-metal or metalloid to those atoms.", "The values leave out spin–orbit coupling.", "The remaining notes are on the crystal's structure and ground state.", "A real form can lie above another if it is made at high pressure or temperature. DFT can also misrank two forms, as r²SCAN puts rutile above anatase, and hcp Co above bcc.", "The gap in r²SCAN is typically 20 to 30% too narrow, by our tests."], "caution": "The crystal's structure or ground state is in some doubt; see the notes after the results.", "values": {"mean_charges_e": {"Li": 0.91, "Ca": 1.66, "Ta": 3.04, "O": -1.36}, "charges_of_unlike_sites_e": {"O1": -1.39, "O2": -1.4, "O3": -1.34}, "mean_basin_volumes_Å3": {"Li": 3.2, "Ca": 12.2, "Ta": 8.8, "O": 14.8}}, "structure": {"cell": {"a": 3.922, "c": 18.187}, "sites": [["Li", "4d", 0, 0.5, 0.25], ["Ca", "2a", 0, 0, 0], ["Ta", "4e", 0, 0, 0.387], ["O", "2b", 0, 0, 0.5], ["O", "4e", 0, 0, 0.2835], ["O", "8g", 0, 0.5, 0.1006]], "relaxed_in": "r²SCAN", "starting_structure": "a calculated one from the Materials Project"}, "ground_state": {"method": "r²SCAN", "program": "our DFT code", "energy_above_hull_meV_per_atom": 31, "magnetic_order": "none"}, "notes_on_the_results": {"notes": ["The remaining notes are on the crystal's structure and ground state.", "The crystal lies 31 meV per atom above another structure of this formula, one from the Materials Project in space group Pnma."]}, "run_times": {"this_property": ["Our DFT code, r²SCAN single point with Bader charges (12 atoms, 256 k-points): 14 s on 4 vCPUs (AMD EPYC)."]}}